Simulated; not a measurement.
{"formula": "Cs2TiO(P2O7)", "space_group": "P2_12_12_1", "property": "orbital make-up of the electronic states", "method": {"name": "r²SCAN, with Löwdin's projections of the states", "program": "our DFT code", "known_error": "In our tests on 61 crystals, our DFT code and VASP agreed within 0.05 eV on a centre and 1 point on a share nine times in ten, but another choice of orbitals often changes a share by 10 to 60% of itself, and typically moves a centre by 0.1 eV, or by 0.3 for an early metal's d and 0.7 for a metal's p."}, "notes": ["Our DFT code projects the states on free atoms' orbitals, made orthogonal by Löwdin's method, and our own script averages over energy, so counts and shares are approximate.", "A shell's centre is the mean energy of the middle 80% of its filled states, over all its element's atoms, and its marks are the means around their 10% and 90% points. Its count includes its share of the bonds, so a formally empty shell has one too.", "What a shell has below the lowest energy that is counted, as in the 2s bands of N, O and F, is left out, so its count can be short.", "Energies are from the valence-band top, and states are counted down to −12 eV, or −17 for Cs 5p. A shell may have gaps between its marks, so its centre is a mean and needn't be a level. Weight in a distant band can pull a mark far out, and the centre too.", "The shares of the highest filled and the lowest empty state are means over any states that are degenerate with them. Those within 0.3 eV can differ, since a flatter band nearby can outweigh that state.", "The rest of the states lies in shells that aren't named, such as most elements' outer s, or in no orbital, as between the atoms. Most metals' empty p shells aren't projected on, so their neighbours' counts and shares take in part of that weight.", "The empty d shell of Cs isn't projected on, so the other atoms' shares take in part of that weight.", "These states are calculated without spin–orbit coupling, which would split Cs 5p.", "The remaining notes are on the crystal's structure and ground state.", "In a wide-gap oxide of Ti, V, Nb, Ta, Mo or W, the gap in r²SCAN is typically 0 to 15% below the measured edge of absorption, by our tests."], "values": {"filled_shells": {"Cs 5p": {"electrons_per_atom": 6.0, "centre_eV": -5.69, "lower_mark_eV": -6.0, "upper_mark_eV": -4.7}, "Ti 3d": {"electrons_per_atom": 2.1, "centre_eV": -2.49, "lower_mark_eV": -5.9, "upper_mark_eV": -1.0}, "P 3p": {"electrons_per_atom": 1.1, "centre_eV": -4.92, "lower_mark_eV": -8.3, "upper_mark_eV": -1.8}, "O 2p": {"electrons_per_atom": 5.0, "centre_eV": -2.41, "lower_mark_eV": -6.1, "upper_mark_eV": -0.3}}, "shares_within_0.3_eV_of_the_valence_band_top_percent": {"O 2p": 97, "P 3p": 1, "the rest": 2}, "shares_within_0.3_eV_of_the_conduction_band_bottom_percent": {"Ti 3d": 86, "O 2p": 9, "P 3p": 1, "the rest": 3}, "shares_of_the_highest_filled_state_percent": {"O 2p": 98, "the rest": 2}, "shares_of_the_lowest_empty_state_percent": {"Ti 3d": 86, "O 2p": 7, "P 3p": 3, "the rest": 4}}, "structure": {"cell": {"a": 7.249, "b": 9.374, "c": 13.756}, "sites": [["Cs", "4a", 0.2252, 0.113, 0.4167], ["Cs", "4a", 0.2309, 0.6574, 0.5989], ["Ti", "4a", 0.2479, 0.7526, 0.1991], ["P", "4a", 0.0192, 0.5284, 0.3436], ["P", "4a", 0.0798, 0.4967, 0.8386], ["O", "4a", 0.0267, 0.4219, 0.9297], ["O", "4a", 0.0262, 0.1335, 0.6844], ["O", "4a", 0.0449, 0.0581, 0.0558], ["O", "4a", 0.0601, 0.6648, 0.2852], ["O", "4a", 0.0833, 0.4012, 0.7476], ["O", "4a", 0.1078, 0.9326, 0.2175], ["O", "4a", 0.1919, 0.6954, 0.0897], ["O", "4a", 0.2113, 0.4404, 0.3467]], "relaxed_in": "r²SCAN", "starting_structure": "a measured one from the Crystallography Open Database"}, "ground_state": {"method": "r²SCAN", "program": "our DFT code", "energy_above_hull_meV_per_atom": 5, "magnetic_order": "none"}, "notes_on_the_results": {"notes": ["The highest energy at which Cs 5p holds most of the states is −5.44 eV, with no empty range between that and the next filled states."]}, "run_times": {"this_property": ["Our DFT code, r²SCAN single point with density of states (52 atoms, 36 k-points, 192-point k-mesh for the density of states): 9.6 min on 16 vCPUs (Intel Xeon)."]}}